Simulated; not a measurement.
{"formula": "Nb12In3Al", "space_group": "Pmmm", "property": "electric field gradients and quadrupole couplings", "method": {"name": "r²SCAN", "program": "dft", "known_error": "In our tests on 74 crystals, 83 quadrupole couplings of various elements lay typically 10% from the measured ones, and within 25% four times in five, though small ones can be far off."}, "notes": ["The gradients are for atoms at rest. Vzz is the tensor's principal value of largest size. A coupling is the size of eQVzz/h, for the isotope's tabulated quadrupole moment Q (Stone, IAEA, INDC(NDS)-0833, 2021). A site's number counts its element's sites in the structure's order.", "Spin–orbit coupling is left out, which can move the gradients at and beside In. In our tests it moved some heavy elements' by next to nothing, and Bi's in Bi₂Se₃ by over half."], "values": {"sites": {"Nb1": {"Vzz_1e21_V_per_m2": 10.6, "asymmetry": 0.12, "isotope": "93Nb", "quadrupole_coupling_size_MHz": 82.4, "highest_NQR_line_MHz": 13.7}, "Nb2": {"Vzz_1e21_V_per_m2": 11.5, "asymmetry": 0.17, "isotope": "93Nb", "quadrupole_coupling_size_MHz": 89.0, "highest_NQR_line_MHz": 14.8}, "Nb3": {"Vzz_1e21_V_per_m2": 6.68, "asymmetry": 0.0, "isotope": "93Nb", "quadrupole_coupling_size_MHz": 51.7, "highest_NQR_line_MHz": 8.61}, "Nb4": {"Vzz_1e21_V_per_m2": 13.6, "asymmetry": 0.32, "isotope": "93Nb", "quadrupole_coupling_size_MHz": 105, "highest_NQR_line_MHz": 17.4}, "Nb5": {"Vzz_1e21_V_per_m2": 9.6, "asymmetry": 0.13, "isotope": "93Nb", "quadrupole_coupling_size_MHz": 74.3, "highest_NQR_line_MHz": 12.4}, "In1": {"Vzz_1e21_V_per_m2": 2.13, "asymmetry": 0.78, "isotope": "115In", "quadrupole_coupling_size_MHz": 39.8, "highest_NQR_line_MHz": 6.3}, "In2": {"Vzz_1e21_V_per_m2": 0.24, "asymmetry": 0.6, "isotope": "115In", "quadrupole_coupling_size_MHz": 4.51, "highest_NQR_line_MHz": 0.728}, "Al": {"Vzz_1e21_V_per_m2": -0.54, "asymmetry": 0.37, "Vzz_axis": "along c", "isotope": "27Al", "quadrupole_coupling_size_MHz": 1.9, "highest_NQR_line_MHz": 0.555}}}, "structure": {"cell": {"a": 5.273, "b": 5.284, "c": 10.553}, "sites": [["Nb", "2i", 0.2461, 0, 0], ["Nb", "2j", 0.2635, 0, 0.5], ["Nb", "2r", 0, 0.5, 0.1263], ["Nb", "2r", 0, 0.5, 0.3795], ["Nb", "4v", 0.5, 0.2548, 0.258], ["In", "1f", 0.5, 0.5, 0], ["In", "2q", 0, 0, 0.2508], ["Al", "1h", 0.5, 0.5, 0.5]], "relaxed_in": "r²SCAN", "starting_structure": "a calculated one from the Alexandria database"}, "ground_state": {"method": "r²SCAN", "program": "dft", "energy_above_hull_meV_per_atom": 33, "magnetic_order": "none"}, "notes_on_the_results": {"notes": ["By Löwdin's projections, Al's p orbital along the axis of Vzz holds 0.81 electrons, and the two across it 0.80 each on average. These counts move charge from anions to cations, so they compare only between sites with like neighbours, and to about 0.03 electron. In our tests an imbalance of under 0.2 electron followed the gradient poorly.", "At Nb1, Nb2, Nb3, Nb4, Nb5, In1 and In2, a coarser mesh of k-points may change the gradient by up to a quarter, or by 0.04 × 10²¹ V/m² where it is small."]}, "run_times": {"this_property": ["r²SCAN single point with electric field gradients, 2 runs (16 atoms): 18 s (294 k-points) and 42 s (648 k-points) on 16 vCPUs (Intel Xeon).", "r²SCAN single point (16 atoms, 294 k-points): 14 s on 16 vCPUs (AMD EPYC).", "Together these used 20 vCPU-minutes."]}}